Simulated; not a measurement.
{"formula": "Rh3Ga5", "space_group": "P-1", "property": "Seebeck coefficient against doping and temperature", "of": {"carriers": "electrons"}, "method": {"name": "Boltzmann equation at a constant relaxation time, on HSE06's bands with spin–orbit coupling, as our own script fitted them to its levels and r²SCAN's", "program": "The DFT code and BoltzTraP2 26.3.1", "known_error": "In our tests on five undoped semimetals at 300 K, it had the wrong sign in two, and missed the measured coefficients by 8 to 79 μV/K, while it gave another, Fe₂VAl, a false gap of about 1 eV. In later tests with the DFT code on ScAs and WSi₂, whose bands overlap by over 1 eV, it had the right signs, and missed their small coefficients by up to 7 μV/K. Our only test on a doped crystal whose bands overlap by over 0.1 eV in r²SCAN was Cu₃SbSe₄, which is really a semiconductor, and there it missed measured coefficients by up to 370 μV/K."}, "notes": ["BoltzTraP2 interpolated the bands from 618 k-points that symmetry leaves distinct, and misses further points near the edges by about 18 meV.", "Each mass is that of one parabolic band with as many electrons and the same conductivity or Seebeck coefficient. Those are of the electrons alone, and count the undoped crystal's own among them.", "The values without an axis are for grains of all orientations side by side. In so low a symmetry the axes are the conductivity's principal ones, which are found anew at each doping and temperature.", "While one sign of carrier conducts, the coefficient depends on how the relaxation time changes with energy, and not on its length. The second set of values has scattering in proportion to the density of states, which in doped crystals missed measurements by more, nearly always falling short, and sometimes had the wrong sign. Among undoped semimetals it had the measured sign in CoSi, NbP, NbAs, TaAs and ScAs, but on r²SCAN's bands not in Fe₂VAl.", "Doping only moves the Fermi level in the static crystal's bands, which is crude at 10²¹ per cm³. Phonon drag and polarons are left out, and whether the crystal can be so doped or so heated isn't calculated."], "caution": "Some of these results are doubtful; see the notes after them.", "values": {"seebeck_coefficient_microvolt_per_K": null}, "structure": {"cell": {"a": 4.967, "b": 6.655, "c": 7.898, "alpha": 100.95, "beta": 104.69, "gamma": 101.42}, "sites": [["Rh", "2i", 0.0452, 0.3042, 0.4224], ["Rh", "2i", 0.1355, 0.3271, 0.0499], ["Rh", "2i", 0.3486, 0.0136, 0.2244], ["Ga", "2i", 0.0503, 0.6402, 0.2727], ["Ga", "2i", 0.1809, 0.9737, 0.8726], ["Ga", "2i", 0.273, 0.0392, 0.5355], ["Ga", "2i", 0.4149, 0.6781, 0.0478], ["Ga", "2i", 0.4595, 0.5948, 0.6524]], "relaxed_in": "r²SCAN", "starting_structure": "a calculated one from the Materials Project"}, "ground_state": {"method": "r²SCAN", "program": "dft", "energy_above_hull_meV_per_atom": 0, "magnetic_order": "none"}, "notes_on_the_results": {"notes": ["The interpolation misses further points near the edges by about 18 meV, which is more than our check allows. So the figures are only a guide, and aren't counted as this crystal's values.", "The bands are r²SCAN's, corrected by a fit to HSE06's own levels at 52 k-points. Near the edges the fit misses a point that is left out of it by about 13 meV, on average.", "The bands have an overlap of 0.63 eV, against an overlap of 0.52 eV in r²SCAN with spin–orbit coupling. A narrow gap or an overlap can change much with the method, and these results with it. HSE06 was made self-consistent on a thin k-mesh, which can widen a narrow gap by about 0.05 eV.", "Within 0.3 eV of their bottom, the conduction bands have minima at a point near k = (−0.43, 0.15, 0.48) (2 valleys), at a point near k = (0.05, −0.33, 0.13) (2 valleys, 0.20 eV higher), at a point near k = (−0.35, 0.2, 0.52) (2 valleys, 0.20 eV higher) and at a point near k = (−0.07, 0.3, 0.12) (2 valleys, 0.20 eV higher). Here k is in the reciprocal axes of the conventional cell. Valleys with a barrier of under 15 meV between them count as one.", "If the real crystal has a gap, even HSE06 may leave it too narrow or closed, since the structure was relaxed without one, which can move the bonds that set it.", "The undoped crystal's own electrons and holes change the coefficient by 10 μV/K or more up to 10²¹ per cm³ at 300 K, up to 10²¹ at 600 K and up to 10²¹ at 900 K, and the second set's often at heavier doping and lower temperature too. Those values hang on the overlap, and on giving electrons and holes the same relaxation time.", "The undoped values hang on the overlap, and the coefficient above all on the assumption that electrons and holes have the same relaxation time. At 300, 600 and 900 K the two sets disagree even in its sign, so the bands alone don't settle it.", "The highest power factor is sought among the dopings of 10¹⁷ to 10²¹ per cm³ that give the coefficient the carriers' own sign, and leave the Fermi level within 0.5 eV of the overlap. At 300, 600 and 900 K it is still rising at one of those limits. At 300, 600 and 900 K its coefficient is under 100 μV/K in size, so the carriers' own conduction of heat would leave a poor thermoelectric.", "The remaining notes are on the crystal's structure and ground state.", "Learned potentials relaxed some other structures of this formula and put them higher, and DFT didn't calculate them, so one may still be lower."]}, "run_times": {"this_property": ["r²SCAN+SOC single point with band energies, 14 runs (16 atoms, 264 k-points): from 67 s (bands at 9 k-points) to 1.9 min (bands at 67 k-points) on 16 vCPUs (AMD EPYC), summing to 22 min.", "Gaussian-process model of a hybrid's correction to the bands, 4 runs: 2 s each on 4 vCPUs (Intel Xeon), summing to 8 s.", "HSE06+SOC single point with band energies, 6 runs (16 atoms, 16 k-points, light settings): from 91 s (bands at 6 k-points) to 1.7 min (bands at 9 k-points) on 32 vCPUs (AMD EPYC), summing to 9.6 min.", "BoltzTraP2, band interpolation and Boltzmann transport (16 atoms, 9 bands, 618 irreducible k-points): 8 s on 4 vCPUs (Intel Xeon).", "BoltzTraP2, band interpolation and search for valleys (16 atoms, 9 bands, 618 irreducible k-points): 5 s on 4 vCPUs (Intel Xeon).", "Together these used 11 vCPU-hours."]}}